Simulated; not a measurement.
{"formula": "Cs6OCl4", "space_group": "R-3c", "property": "Seebeck coefficient against doping and temperature", "of": {"carriers": "holes"}, "method": {"name": "Boltzmann equation at a constant relaxation time, on r²SCAN's bands with spin–orbit coupling and without rVV10", "program": "The DFT code and BoltzTraP2 26.3.1", "known_error": "In our only tests with gaps over 1 eV in r²SCAN, on three oxides and TiCoSb, whose gaps reach 2.2 eV, it fell short of all 14 measured coefficients, typically by a third. Our checks add no k-points between the lines that a note describes, so a value can occasionally be off by several times what they show, above all where many bands cross near an edge, as in a supercell."}, "notes": ["Each mass is that of one parabolic band with as many holes and the same conductivity or Seebeck coefficient.", "The values without an axis are for grains of all orientations side by side.", "While one sign of carrier conducts, the coefficient depends on how the relaxation time changes with energy, and not on its length. The second set of values has scattering in proportion to the density of states, which in doped crystals missed measurements by more, nearly always falling short, and sometimes had the wrong sign.", "Doping only moves the Fermi level in the static crystal's bands, which is crude at 10²¹ per cm³. Phonon drag and polarons are left out, and whether the crystal can be so doped or so heated isn't calculated.", "The remaining notes are on the crystal's structure and ground state.", "The gap in r²SCAN+rVV10 is typically 20 to 30% too narrow, by our tests."], "caution": "Some of these results are doubtful; see the notes after them.", "values": {"net_doping_per_cm3": [1e+18, 1e+19, 1e+20, 1e+21], "seebeck_coefficient_microvolt_per_K": {"300 K": [805, 607, 408, 206], "600 K": [817, 619, 420, 216], "900 K": [821, 622, 423, 219]}, "seebeck_coefficient_with_scattering_by_density_of_states_microvolt_per_K": {"300 K": [777, 578, 380, 183], "600 K": [808, 609, 410, 207], "900 K": [815, 617, 418, 214]}, "seebeck_coefficient_by_axis_microvolt_per_K": {"a": {"300 K": [806, 607, 408, 206], "600 K": [818, 619, 420, 217], "900 K": [821, 622, 424, 220]}, "c": {"300 K": [804, 606, 407, 205], "600 K": [816, 618, 419, 215], "900 K": [820, 622, 423, 219]}}, "conductivity_over_relaxation_time_1e18_per_ohm_m_s": {"300 K": [0.00095, 0.0095, 0.095, 0.87], "600 K": [0.0005, 0.005, 0.049, 0.46], "900 K": [0.00033, 0.0033, 0.033, 0.31]}, "conductivity_over_relaxation_time_by_axis_1e18_per_ohm_m_s": {"a": {"300 K": [0.00089, 0.0089, 0.089, 0.82], "600 K": [0.00047, 0.0047, 0.046, 0.43], "900 K": [0.00031, 0.0031, 0.031, 0.29]}, "c": {"300 K": [0.0011, 0.011, 0.11, 0.98], "600 K": [0.00056, 0.0056, 0.055, 0.51], "900 K": [0.00037, 0.0037, 0.037, 0.34]}}, "fermi_level_below_the_valence_band_top_eV": {"300 K": [-0.2, -0.14, -0.08, -0.02], "600 K": [-0.44, -0.32, -0.2, -0.08], "900 K": [-0.69, -0.51, -0.33, -0.15]}, "conductivity_mass_in_electron_masses": {"300 K": [30, 30, 30, 32], "600 K": [57, 57, 57, 61], "900 K": [85, 85, 86, 92]}, "seebeck_mass_in_electron_masses": {"300 K": [11, 11, 11, 10], "600 K": [6.1, 6.1, 6.1, 5.5], "900 K": [4.2, 4.2, 4.2, 3.8]}, "highest_power_factor_over_relaxation_time_1e10_W_per_m_K2_s": {"300 K": 3.7, "600 K": 2.1, "900 K": 1.5}, "doping_at_that_power_factor_per_cm3": {"300 K": 1e+21, "600 K": 1e+21, "900 K": 1e+21}, "seebeck_coefficient_at_that_power_factor_microvolt_per_K": {"300 K": 206, "600 K": 216, "900 K": 219}, "gap_of_these_bands_eV": 2.62}, "structure": {"cell": {"a": 13.091, "c": 16.623}, "sites": [["Cs", "36f", 0.0334, 0.1907, 0.4008], ["O", "6b", 0, 0, 0], ["Cl", "6a", 0, 0, 0.25], ["Cl", "18e", 0.3834, 0, 0.25]], "relaxed_in": "r²SCAN+rVV10", "starting_structure": "a measured one from the Crystallography Open Database"}, "ground_state": {"method": "r²SCAN+rVV10", "program": "dft", "energy_above_hull_meV_per_atom": 7, "magnetic_order": "none"}, "notes_on_the_results": {"notes": ["The holes are so heavy that they may hop rather than move in bands, which the calculation assumes.", "The bands have a gap of 2.62 eV, against a gap of 2.62 eV without spin–orbit coupling. Without spin–orbit coupling the ground state has a narrower gap, of 2.49 eV, but these bands' own was kept.", "Within 0.3 eV of their top, the valence bands have maxima at Γ (one valley, shared by 5 bands) and at the zone-boundary point k = (0.5, 0, 0.5) (one valley, 0.08 eV lower). Here k is in the reciprocal axes of the conventional cell. Valleys with a barrier of under 15 meV between them count as one. Where two bands cross, the interpolation can make the crossing look like a valley.", "The sums count the calculated bands' states within 1.2 eV of the band edges, with BoltzTraP2's limit on the Fermi function's argument (fd._FD_XMAX) set to 60. For the second set, our script finds the mean squared velocity at each energy in bins of 0.005 meV, on up to eight randomly shifted k-meshes.", "BoltzTraP2 interpolated the bands from 213 k-points that symmetry leaves distinct, and misses further points near the edges by about 1 meV. The crystal's lattice planes lie up to 9.4 Å apart, so each k-point near a band edge was put on a line of 12 across the zone, at right angles to those planes. As a check, the sums were repeated with lines of half as many, with other random shifts. That changes the given tables of Seebeck coefficients and conductivities by 1% or less, with a coefficient's size taken as at least 86 μV/K and at most 500.", "The highest power factor is sought among the dopings of 10¹⁷ to 10²¹ per cm³ that give the coefficient the carriers' own sign, and leave the Fermi level within 0.5 eV of the gap. At 300, 600 and 900 K it is still rising at one of those limits."]}, "run_times": {"this_property": ["r²SCAN single point, 2 runs (22 atoms): 13 s (3×3×3 k-mesh) and 28 s (54 k-points) on 4 vCPUs (AMD EPYC).", "r²SCAN single point with band energies, 2 runs (22 atoms, 3×3×3 k-mesh): 11 s (bands at 11 k-points) and 14 s (bands at 24 k-points) on 16 vCPUs (AMD EPYC).", "r²SCAN+SOC single point with band energies, 3 runs (22 atoms, 3×3×3 k-mesh): from 36 s (bands at 22 k-points) to 73 s (bands at 36 k-points) on 16 vCPUs (Intel Xeon), summing to 2.5 min.", "r²SCAN+SOC single point with band energies (22 atoms, 3×3×3 k-mesh, bands at 169 k-points): 14 min on 16 vCPUs (Intel Xeon).", "BoltzTraP2, band interpolation and Boltzmann transport, 2 runs (22 atoms, 12 bands): 8 s (147 irreducible k-points) and 10 s (213 irreducible k-points) on 4 vCPUs (AMD EPYC).", "BoltzTraP2, band interpolation and search for valleys (22 atoms, 12 bands, 50 irreducible k-points): 1 s on 4 vCPUs (AMD EPYC).", "Together these used 4.5 vCPU-hours."]}}